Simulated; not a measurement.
{"formula": "Cs2HfF6", "space_group": "P-3m1", "property": "point defect", "of": {"defect": "F vacancy"}, "method": {"name": "HSE06 supercell at one k-point, with the atoms held where r²SCAN left them after a search in PBEsol, and corrected for its size", "program": "VASP 6.6.1, with our DFT code for the band gap and the permittivities, and pydefect 0.10.1 for the correction", "known_error": "Seven anion vacancies' levels were 0.5 eV from measured ones on average."}, "notes": ["Charges from +1 to −1 were calculated, in a supercell of 54 atoms whose images lie 10.0 Å apart. There, at one mean-value k-point, away from Γ, VASP relaxed five defect structures with PBEsol, and then, with r²SCAN, the best at each charge that the defect held. A relaxation stops, often at its first step in the second functional, once it is predicted to gain under 4 meV more in the first or 8 meV in the second, and that gain is counted. One that runs out of steps may have up to 50 meV left. The size correction (after Kumagai and Oba) uses a static permittivity of 7.2 to 7.5 by axis.", "The remaining notes are on the crystal's structure and ground state.", "The gap of a halide in r²SCAN is typically 25 to 35% too narrow, by our tests."], "caution": "Some of these results are doubtful; see the notes after them.", "structure": {"cell": {"a": 6.382, "c": 4.982}, "sites": [["Cs", "2d", "1/3", "2/3", 0.3033], ["Hf", "1a", 0, 0, 0], ["F", "6i", 0.1514, 0.8486, 0.7778]], "relaxed_in": "r²SCAN", "starting_structure": "a measured one from the Crystallography Open Database"}, "values": {"host_band_gap_eV": 9.58, "stable_charges": [1, 0, -1], "transition_levels": [{"charges": "+1/0", "above_valence_band_eV": 7.33, "below_conduction_band_eV": 2.24}, {"charges": "0/-1", "above_valence_band_eV": 8.85, "below_conduction_band_eV": 0.73}]}, "ground_state": {"method": "r²SCAN", "program": "our DFT code", "energy_above_hull_meV_per_atom": 0, "magnetic_order": "none"}, "notes_on_the_results": {"notes": ["VASP then ran HSE06 on three of the defect's structures and on the perfect cell, with the atoms held. Those are the states that were stable in r²SCAN or might become so, and the hybrid hasn't tested any other charge. The valence-band top is the perfect cell's highest level, moved by r²SCAN's step from its k-point to the true top, and the gap of 9.6 eV is HSE06's by our DFT code. These values leave out spin–orbit coupling, which narrows the ground state's gap by 0.06 eV.", "As the Fermi level rises through the gap, the defect's charge goes from +1 to 0, then −1. (+1/0) lies 7.33 eV above the valence-band top and 2.24 eV below the conduction-band bottom. (0/−1) lies 8.85 eV above the valence-band top and 0.73 eV below the conduction-band bottom.", "Counting from the valence-band top, the study from r²SCAN's energies, in the same gap, has (+1/0) at 7.21 eV; (0/−1) at 8.85 eV.", "At a charge of +1, its nearest Hf (at first 2.01 Å away) moves about 0.25 Å outwards. At a charge of 0, with one unpaired electron and 78% of the atoms' spin on one Hf, its nearest Hf (at first 2.01 Å away) moves about 0.05 Å outwards. At a charge of −1, its nearest Hf (at first 2.01 Å away) moves about 0.1 Å inwards.", "In the study in r²SCAN, the last electron at a charge of −1 is bound hardly more deeply, if at all, than one that traps itself in the perfect crystal, which gains 1.31 eV with its self-interaction avoided. So it may belong or pass to the host, and that charge may not be stable. HSE06 often makes so wide a gap too narrow, by a few tenths of an eV or, in the widest, by over 2 eV, so levels may lie further from one edge or both than is given, and one just inside the true gap may be missed.", "The remaining notes are on the crystal's structure and ground state.", "Learned potentials relaxed some other structures of this formula and put them higher, and DFT didn't calculate them, so one may still be lower."]}, "run_times": {"this_property": ["Our DFT code, r²SCAN single point (9 atoms, 60 k-points): 3 s on 4 vCPUs (Intel Xeon Platinum 8488C).", "Our DFT code, HSE06 single point with band energies (9 atoms, 36 k-points, bands at 2 k-points): 36 s on 16 vCPUs (Intel Xeon).", "Our DFT code, r²SCAN single point with band energies (9 atoms, 150 k-points, bands at 4 k-points): 8 s on 4 vCPUs (Intel Xeon 6975P-C).", "Our DFT code, r²SCAN DFPT Γ-point phonons, permittivity and Born charges with their ground state (9 atoms, 60 k-points, further k-points of its own for the field's response): 32 s on 4 vCPUs (AMD EPYC).", "pydefect, finite-size charge corrections, 6 runs: 3 s each on 4 vCPUs (AMD EPYC), summing to 18 s.", "Its runs, timed or not, include those on the perfect crystal, and the semilocal search for the defect's structures."]}}